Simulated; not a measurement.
{"material": "amorphous Ta₅₀Hf₂₄La₂₀W₆ oxide", "family": "optical oxide films and glasses", "design": {"base": "Ta", "second": "Hf", "second_percent": 24, "third": "La", "third_percent": 20, "fourth": "W", "fourth_percent": 6}, "nominal_atomic_percent": {"Hf": 7.48, "La": 6.23, "O": 68.85, "Ta": 15.58, "W": 1.87}, "method": "The learned potential PET-MAD-S 1.6 cooled 6 melts of about 101 atoms (starting temperature 4200 to 4500 K) at 92 to 98 K/ps, with its pressure corrected to DFT's, to 45% of their starting temperature, and then to 300 K in a few ps. r²SCAN+rVV10 then relaxed each glass's atoms and volume at 0 K. Springs kept the hot anions from pairing. So fast a quench leaves more disorder than a real glass has, and the composition may really crystallise or unmix. VASP then calculated the cells in r²SCAN+rVV10 at one k-point, without spin. A cell counts as relaxed if no force is over 0.15 eV/Å. A learned potential proposes how the ions follow a strain or a field, and directions in which it slides are pinned. That can leave one cell's modulus a fifth too high. The moduli are Voigt's averages, an upper bound. Neighbours are counted within 1.32 times the cation's usual distance to its three nearest anions, and their means are over the cations. The mean bond length averages each kind of bond's median. The formation energy is from the elements' crystals and molecules, whose runs had their own cutoff and k-meshes, with no correction. The electrons' responses are plain r²SCAN's. The spectrum is of independent electrons on a finer mesh, with the empty bands raised by HSE06's shift. Tauc's line is fitted where α is 30,000 to 200,000 per cm, and no gap is given where it ends well below the cells' lowest transitions. The index is at 633 nm, from ε∞ in a finite field, with that spectrum's dispersion.", "check_against_measurements": {"summary": "Against measurements on dense films and bulk glasses of oxides and oxynitrides, this method's mean error, and its root-mean-square error in a change, were: density 1% low and 5% (45 cases); Young's modulus 18% low and 21% (29 cases); index 1% high and 3% (34 cases); dielectric constant κ 3% low and 37% (76 cases); Tauc gap 13% low and 23% (31 cases, and 1 with no value). Over amorphous materials of all sorts, they were 1% high and 2% for 50 bond lengths, and 1% high and 13% for 53 coordination numbers. No formation energy or thermal conductivity was compared.", "properties": {"density": {"bar": "met", "least_change_taken_as_resolved": "12%"}, "Young's modulus": {"bar": "missed, with an error in a change of 21% (23% among films), against a bar of 11% and 64% for predicting no change", "least_change_taken_as_resolved": "26%"}, "refractive index": {"bar": "missed, with an error in a change of 4.1% among films, against a bar of 3.5% and 19% for predicting no change", "least_change_taken_as_resolved": "7%"}, "dielectric constant κ": {"bar": "missed, with an error in a change of 37% (45% among films), against a bar of 15% and 90% for predicting no change", "least_change_taken_as_resolved": "57%"}, "Tauc gap": {"bar": "missed, with an error in a change of 23%, against a bar of 9% and 39% for predicting no change", "least_change_taken_as_resolved": "26%"}, "mean bond length": {"bar": "missed, with an error in a change of 2.7% among films, against a bar of 2% and 22% for predicting no change", "least_change_taken_as_resolved": "4%"}, "mean coordination number": {"bar": "missed, with an error in a change of 13% (15% among films), against a bar of 10% and 69% for predicting no change", "least_change_taken_as_resolved": "17%"}}}, "density_g_per_cm3": {"mean": 7.659, "standard_error": 0.086, "cells": 6}, "youngs_modulus_gpa": {"mean": 87.034, "standard_error": 4.167, "cells": 6}, "refractive_index": {"mean": 2.066, "standard_error": 0.013, "cells": 4}, "static_dielectric_constant": {"mean": 18.561, "standard_error": 0.542, "cells": 4}, "tauc_gap_ev": {"mean": 4.677, "standard_error": 0.115, "cells": 4}, "mean_coordination": {"mean": 6.106, "standard_error": 0.063, "cells": 6}, "mean_bond_length_angstrom": {"mean": 2.129, "standard_error": 0.006, "cells": 6}, "formation_energy_ev_per_atom": {"mean": -3.286, "standard_error": 0.009, "cells": 6}, "reuss_lower_bound_on_youngs_modulus_gpa": 76.745, "neighbours": {"Hf": {"O": {"number": 6.156, "median_distance_angstrom": 2.102}}, "La": {"O": {"number": 7.632, "median_distance_angstrom": 2.52}}, "O": {"Hf": {"number": 0.663, "median_distance_angstrom": 2.102}, "La": {"number": 0.694, "median_distance_angstrom": 2.52}, "Ta": {"number": 1.251, "median_distance_angstrom": 1.957}, "W": {"number": 0.153, "median_distance_angstrom": 1.871}}, "Ta": {"O": {"number": 5.564, "median_distance_angstrom": 1.957}}, "W": {"O": {"number": 5.333, "median_distance_angstrom": 1.871}}}, "spectrum": {"note": "Near and below the gap it includes the defect states that so fast a quench leaves.", "photon_energy_ev": [3.7, 4.2, 4.7, 5.2, 5.7, 6.2, 6.7, 7.2, 7.7], "epsilon_2": [0.0, 0.005, 0.06, 0.412, 1.359, 2.953, 4.467, 5.164, 5.03]}, "notes_on_the_results": {"remarks": ["HSE06's highest filled and lowest empty levels at Γ, which may be a defect's, lie 4.74, 4.23, 4.63, 4.34 eV apart in the cells. It puts the six levels on each side of the gap 1.07 eV further apart, on average, than r²SCAN does.", "Tauc's line is fitted to the cells' mean r²SCAN spectrum of independent electrons, raised by that much, where α is 30,000 to 200,000 cm⁻¹. α first reaches 10,000 cm⁻¹ at 4.80 eV and 100,000 cm⁻¹ at 5.55 eV.", "The cells' own indices are 2.089, 2.077, 2.070, 2.028, and those cells' mean density is 7.685 g/cm³."]}, "run_times": ["melt and quench on the learned potential PET-MAD-S 1.6 (with VASP's single points, to correct its pressure), 6 runs (99 to 103 atoms): 8,331 to 12,236 s each on 4 vCPUs (AMD EPYC, Intel Xeon).", "r²SCAN+rVV10 relaxation in VASP, 6 runs (99 to 103 atoms): 884 to 3,566 s each on 16 vCPUs (AMD EPYC, Intel Xeon).", "r²SCAN response to a field in VASP, 4 runs (99 to 103 atoms): 3,490 to 5,234 s each on 16 vCPUs (AMD EPYC).", "r²SCAN+rVV10 force constants in VASP, 4 runs (99 to 103 atoms): 1,053 to 2,191 s each on 16 vCPUs (AMD EPYC).", "r²SCAN+rVV10 elastic constants in VASP, 6 runs (99 to 103 atoms): 1,412 to 3,315 s each on 16 vCPUs (AMD EPYC).", "HSE06 levels in VASP, 4 runs (99 to 103 atoms): 415 to 577 s each on 16 vCPUs (AMD EPYC, Intel Xeon).", "r²SCAN optical spectrum in VASP, 4 runs (99 to 103 atoms): 941 to 1,799 s each on 16 vCPUs (AMD EPYC, Intel Xeon)."]}